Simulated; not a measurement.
{"conductor": "NbAs (TaAs type)", "space_group": "I4_1md (109)", "shape": "a free-standing (001) film whose faces are the two unlike sides of one cut, with the upper ending in Nb", "atoms_in_the_bare_cut's_repeat": "Nb8As8", "nominal_thickness_nm_at_r²SCAN's_lattice": 2.36, "series": ["The (001) films of NbAs (TaAs type) whose faces are the two unlike sides of one cut, with the upper ending in Nb"], "about": "The ballistic conductance counts the channels that are open along the current, with the atoms at rest. It's the most that this perfect periodic structure could pass, with ideal contacts, and isn't a resistivity: a real line conducts far less once it's longer than a mean free path, and roughness can scatter its surface's states most.", "method": "Plane-wave PAW DFT in VASP, in r²SCAN, PBEsol and RPBE, at 450 eV, with the datasets As and Nb_pv, about 15 Å of vacuum and no dipole correction. The structure is r²SCAN's, and in PBEsol and RPBE it's scaled evenly to that method's own bulk volume, without being relaxed again. The self-consistent run, which gives the work function, has a Gaussian smearing of 0.06 eV, and k-points that span 60 Å or more. In its fixed potential we took the bands and their slopes at 871 k-points in r²SCAN, on a mesh that is 2 times as fine near the Fermi level. Our own script then continued each level linearly across its cell of that mesh, found the chemical potential at 300 K, and averaged the number of open channels over the electrons' energies. The bulk's values are calculated likewise, along the same direction, with our tests' finer mesh and shorter step, which may still leave them a few per cent too high. The nominal thickness is that of a layer that holds the conductor's atoms at the bulk's mean volume for an atom. The excess energy is at 0 K, over as much of the bulk crystal as its atoms make. 1 fΩ m² is 10⁻¹⁵ Ω m², and one quantum is 77.5 µS.", "structure_found_by": "It's a flat cut through the crystal. It keeps r²SCAN's bulk lattice along its plane, in the shortest repeat. PBEsol relaxed all its atoms, both as cut and from a shaken start with no symmetry. The shaken one ended no lower, to within 6 meV, so r²SCAN then relaxed the other. Longer repeats and other packings weren't searched, so it needn't be the lowest form, and a real film might reconstruct or break up. r²SCAN's relaxation has 0.1 eV of smearing, and k-points that span 40 Å or more. With those it also tried a start with parallel moments and one with mixed signs. The cell is 0.183 eV lower with moments, so it was relaxed again with them, and the other methods start from those. Each method's final run also started from larger moments, whose state is taken, with no further relaxation, if it's over 3 meV lower. Another magnetic order may be lower still.", "tests": "Our sums gave free electrons' exact conductance within 1% in one, two and three dimensions, but they can miscount at a node or a small gap, usually upwards, unless the mesh there is very fine. Several metals' bulk conductances are within about 1% of those that a second code, our DFT code, gave by another method, and CoSi's and CuAl2's within 3%. A finer mesh moved most tested bulks' by at most about 1%. In seven films, of Cu, Ru, Mo, NiAl, MoP, CoSi and NbAs, a cutoff of 600 eV, 5 Å more vacuum, denser k-points or a finer mesh for the bands moved r²SCAN's conductance by at most 1.1%, its excess energy by 0.4% and its work function by 0.03 eV (0.7%). ", "lab_check": "The conductance hasn't been checked against measurements. The work functions missed our check, on 24 clean faces of ten elements, in films of 1.5 nm or more, against Derry, Kern and Worth's recommended values (as arXiv:1902.07811 quotes them). On average r²SCAN's were 0.28 eV (5.9%) off, PBEsol's 0.20 eV (4.2%) and RPBE's 0.41 eV (8.7%), mostly too low, where our mark was 5%. Their changes between faces were 38 to 43% off, against a mark of 35%, though about 89% had the right sign.", "doubts": ["Some of these results are doubtful; see the notes after them."], "results": {"r²SCAN": {"ballistic_conductance_along": {"[010]": {"in_quanta_of_2e2_over_h_per_nm_of_width": 5.6, "per_area_of_the_cross_section_per_fOhm_m2": 0.184, "the_bulk's_per_fOhm_m2": 0.0468, "over_the_bulk's": 3.93, "quanta_with_the_chemical_potential_shifted_by_eV": {"-0.2": 8.65, "-0.1": 7.07, "+0.1": 5.23, "+0.2": 5.01}, "percent_in_the_up_spin": 53, "conductivity_over_the_bulk's_if_all_states_had_one_lifetime": 3.12}, "[100]": {"in_quanta_of_2e2_over_h_per_nm_of_width": 5.99, "per_area_of_the_cross_section_per_fOhm_m2": 0.197, "the_bulk's_per_fOhm_m2": 0.0468, "over_the_bulk's": 4.21, "quanta_with_the_chemical_potential_shifted_by_eV": {"-0.2": 9.19, "-0.1": 8.02, "+0.1": 5.02, "+0.2": 5.57}, "percent_in_the_up_spin": 51, "conductivity_over_the_bulk's_if_all_states_had_one_lifetime": 3.53}}, "density_of_states_at_the_chemical_potential_per_eV_and_atom_of_the_conductor": 0.218, "the_bulk's_density_of_states": 0.0445, "mean_of_the_two_faces'_work_functions_eV": 4.46, "excess_energy_eV_per_atom": 0.185, "excess_energy_per_nominal_surface_J_m2": 1.97, "moments_in_the_atoms'_spheres_muB": {"least": -0.05, "most": 1.23, "sum": 1.24}}, "PBEsol": {"lengths_scaled_by": 0.9915, "ballistic_conductance_along": {"[010]": {"in_quanta_of_2e2_over_h_per_nm_of_width": 7.95, "per_area_of_the_cross_section_per_fOhm_m2": 0.264, "the_bulk's_per_fOhm_m2": 0.0501, "over_the_bulk's": 5.26, "quanta_with_the_chemical_potential_shifted_by_eV": {"-0.2": 11.5, "-0.1": 10.2, "+0.1": 6.13, "+0.2": 5.25}, "percent_in_the_up_spin": 51, "conductivity_over_the_bulk's_if_all_states_had_one_lifetime": 3.82}, "[100]": {"in_quanta_of_2e2_over_h_per_nm_of_width": 8.21, "per_area_of_the_cross_section_per_fOhm_m2": 0.272, "the_bulk's_per_fOhm_m2": 0.0501, "over_the_bulk's": 5.43, "quanta_with_the_chemical_potential_shifted_by_eV": {"-0.2": 11.5, "-0.1": 10.0, "+0.1": 6.47, "+0.2": 6.05}, "percent_in_the_up_spin": 52, "conductivity_over_the_bulk's_if_all_states_had_one_lifetime": 3.64}}, "density_of_states_at_the_chemical_potential_per_eV_and_atom_of_the_conductor": 0.361, "the_bulk's_density_of_states": 0.0483, "mean_of_the_two_faces'_work_functions_eV": 4.48, "excess_energy_eV_per_atom": 0.202, "excess_energy_per_nominal_surface_J_m2": 2.19, "moments_in_the_atoms'_spheres_muB": {"least": -0.02, "most": 0.77, "sum": 0.78}}, "RPBE": {"lengths_scaled_by": 1.0074, "ballistic_conductance_along": {"[010]": {"in_quanta_of_2e2_over_h_per_nm_of_width": 6.72, "per_area_of_the_cross_section_per_fOhm_m2": 0.219, "the_bulk's_per_fOhm_m2": 0.0495, "over_the_bulk's": 4.43, "quanta_with_the_chemical_potential_shifted_by_eV": {"-0.2": 10.4, "-0.1": 8.36, "+0.1": 5.52, "+0.2": 5.1}, "percent_in_the_up_spin": 49, "conductivity_over_the_bulk's_if_all_states_had_one_lifetime": 3.24}, "[100]": {"in_quanta_of_2e2_over_h_per_nm_of_width": 6.81, "per_area_of_the_cross_section_per_fOhm_m2": 0.222, "the_bulk's_per_fOhm_m2": 0.0495, "over_the_bulk's": 4.49, "quanta_with_the_chemical_potential_shifted_by_eV": {"-0.2": 10.5, "-0.1": 8.83, "+0.1": 5.59, "+0.2": 6.09}, "percent_in_the_up_spin": 51, "conductivity_over_the_bulk's_if_all_states_had_one_lifetime": 3.35}}, "density_of_states_at_the_chemical_potential_per_eV_and_atom_of_the_conductor": 0.32, "the_bulk's_density_of_states": 0.0529, "mean_of_the_two_faces'_work_functions_eV": 4.26, "excess_energy_eV_per_atom": 0.163, "excess_energy_per_nominal_surface_J_m2": 1.71, "moments_in_the_atoms'_spheres_muB": {"least": -0.03, "most": 1.03, "sum": 1.05}}, "PBEsol+SOC": {"no_result": "It's magnetic in PBEsol, and we added spin–orbit coupling only where there are no moments."}}, "agreement_on_the_conductance_per_area": {"[010]": {"range_across_methods_as_percent_of_their_mean": 36, "it_is": "above the bulk's in every method"}, "[100]": {"range_across_methods_as_percent_of_their_mean": 33, "it_is": "above the bulk's in every method"}}, "inside_the_film": {"about": "In r²SCAN. The shares of the conductance along [010] weigh each state by its projections on the atoms' spheres, which favour d orbitals.", "layers": 16, "spacings_of_the_top_layers_in_the_bulk_and_here_A": [[0.968, 0.762], [1.978, 2.009], [0.968, 0.979]], "percent_of_the_conductance_by_layer_from_the_top": [["Nb", 23.2], ["As", 1.7], ["Nb", 11.7], ["As", 1.1], ["Nb", 8.6], ["As", 0.9], ["Nb", 6.3], ["As", 0.7], ["Nb", 5.7], ["As", 1.1], ["Nb", 7.2], ["As", 1.2], ["Nb", 7.8], ["As", 1.8], ["Nb", 10.9], ["As", 10.1]]}, "structure_in_r²SCAN": {"repeat_A": [[3.4692, 0.0, 0.0], [0.0, 3.4692, 0.0]], "currents'_directions": {"[010]": [1.0, 0.0, 0.0], "[100]": [0.0, -1.0, 0.0]}, "atoms_A": [["As", 0.0, 1.735, 7.457], ["Nb", 1.735, 0.0, 8.458], ["As", 0.0, 0.0, 10.438], ["Nb", 1.735, 1.735, 11.427], ["As", 1.735, 0.0, 13.403], ["Nb", 0.0, 1.735, 14.378], ["As", 1.735, 1.735, 16.356], ["Nb", 0.0, 0.0, 17.328], ["As", 0.0, 1.735, 19.305], ["Nb", 1.735, 0.0, 20.275], ["As", 0.0, 0.0, 22.252], ["Nb", 1.735, 1.735, 23.221], ["As", 1.735, 0.0, 25.196], ["Nb", 0.0, 1.735, 26.175], ["As", 1.735, 1.735, 28.185], ["Nb", 0.0, 0.0, 28.946]], "their_moments_muB": [0.0, 0.0, 0.0, 0.0, 0.0, 0.0, 0.0, 0.0, 0.0, 0.01, 0.0, 0.06, 0.0, -0.01, -0.05, 1.22]}, "notes_on_the_results": {"doubts": ["It has moments in r²SCAN, unlike the bulk in these runs. r²SCAN tends to overestimate a metal's moments, so they may be too large or spurious."]}, "run_times": ["r²SCAN relaxation of a bulk crystal, in VASP, 2 runs (4 atoms): 49 to 277 s each on 16 vCPUs (AMD EPYC).", "r²SCAN bands of a bulk crystal, in VASP (4 atoms): 8,225 s on 32 vCPUs (AMD EPYC).", "PBEsol relaxation of a bulk crystal, in VASP, 2 runs (4 atoms): 22 to 97 s each on 16 vCPUs (AMD EPYC, Intel Xeon).", "PBEsol bands of a bulk crystal, in VASP (4 atoms): 2,937 s on 32 vCPUs (AMD EPYC).", "RPBE relaxation of a bulk crystal, in VASP, 2 runs (4 atoms): 27 to 112 s each on 16 vCPUs (AMD EPYC, Intel Xeon).", "RPBE bands of a bulk crystal, in VASP (4 atoms): 5,113 s on 32 vCPUs (AMD EPYC).", "PBEsol bands with spin–orbit coupling of a bulk crystal, in VASP (4 atoms): 16,429 s on 32 vCPUs (AMD EPYC).", "PBEsol relaxation of a film, in VASP, 2 runs (16 atoms): 923 to 1,972 s each on 16 vCPUs (Intel Xeon).", "r²SCAN relaxation of a film, in VASP, 2 runs (16 atoms): 3,290 to 5,275 s each on 16 vCPUs (AMD EPYC, Intel Xeon).", "r²SCAN single point of a film, in VASP, 3 runs (16 atoms): 1,430 to 6,131 s each on 16 vCPUs (AMD EPYC, Intel Xeon).", "r²SCAN bands of a film, in VASP (16 atoms): 19,742 s on 16 vCPUs (AMD EPYC).", "r²SCAN single point of a bulk crystal, in VASP (4 atoms): 92 s on 16 vCPUs (AMD EPYC).", "PBEsol bands of a film, in VASP (16 atoms): 3,442 s on 16 vCPUs (AMD EPYC).", "PBEsol single point of a film, in VASP (16 atoms): 995 s on 16 vCPUs (Intel Xeon).", "PBEsol single point of a bulk crystal, in VASP (4 atoms): 50 s on 16 vCPUs (AMD EPYC).", "RPBE bands of a film, in VASP (16 atoms): 3,672 s on 16 vCPUs (AMD EPYC).", "RPBE single point of a film, in VASP (16 atoms): 1,416 s on 16 vCPUs (AMD EPYC).", "RPBE single point of a bulk crystal, in VASP (4 atoms): 41 s on 16 vCPUs (AMD EPYC)."]}